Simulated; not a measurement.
{"formula": "Ba4Si2Te5Se3", "space_group": "P1", "property": "surface energy and band edges", "of": {"face": "(1 0 0)", "terminations": ["half a plane of Se, with Ba2SiTe2 at 1.80 Å and TeSe at 3.69 Å beneath it as cut", "half a plane of Se, with Ba2SiTe2 at 1.77 Å beneath it as cut"]}, "method": {"name": "r²SCAN+rVV10 on a slab, with HSE06 for the band edges that are marked so", "program": "dft", "known_error": "In our tests on ten faces, ionisation energies were on average 0.4 eV off in HSE06 and 0.8 in r²SCAN, and up to 1.1 and 1.7 too low (MgO), and seven faces' affinities 0.3 and 0.4 eV off on average, and up to 0.9 and 1.2; the surface energy is untested."}, "notes": ["The cut leaves half of one plane on each side, and a face that ends in a whole plane can have very different values.", "The cut breaks 6.1 Ba–Se (3.29 to 3.35 Å) and 6.1 Ba–Te (3.71 to 3.76 Å) bonds per nm², for the two new faces together.", "The slab's two sides differ, so its energy and stress are their means, and any pair of numbers is in the order of the terminations.", "The slab is bare and stoichiometric. A learned potential (PET-OMat) chose its cut and starting positions, from which r²SCAN+rVV10 relaxed it, with its middle held. A reconstruction may have been missed.", "The remaining notes are on the crystal's structure and ground state.", "The gap in r²SCAN+rVV10 is typically 20 to 30% too narrow, by our tests.", "With spin–orbit coupling a gap in r²SCAN+rVV10 is usually too narrow, so it needn't be nearer the real one than the gap without."], "structure": {"cell": {"a": 7.277, "b": 7.364, "c": 9.447, "alpha": 71.27, "beta": 89.91, "gamma": 89.97}, "sites": [["Ba", "1a", 0, 0, 0], ["Ba", "1a", 0.0003, 0.9572, 0.5092], ["Ba", "1a", 0.4804, 0.4639, 0.3772], ["Ba", "1a", 0.4864, 0.4251, 0.9035], ["Si", "1a", 0.487, 0.0049, 0.7416], ["Si", "1a", 0.9902, 0.4149, 0.1545], ["Te", "1a", 0.4928, 0.8086, 0.5677], ["Te", "1a", 0.494, 0.8429, 0.0202], ["Te", "1a", 0.754, 0.2279, 0.6791], ["Te", "1a", 0.9918, 0.6124, 0.3273], ["Te", "1a", 0.9946, 0.5866, 0.8785], ["Se", "1a", 0.2387, 0.216, 0.2095], ["Se", "1a", 0.2412, 0.2033, 0.6866], ["Se", "1a", 0.7433, 0.2169, 0.2097]], "relaxed_in": "r²SCAN+rVV10", "starting_structure": "a guess, made by putting other elements into another crystal's structure, and relaxing or resizing it with learned potentials", "slab": {"atoms": 42, "thickness_A": 21.8, "surface_cell": {"a": 7.36, "b": 9.45, "gamma": 71.3}}}, "values": {"mean_surface_energy_J_per_m2": 0.44, "ionisation_energy_eV": [5.27, 5.35], "electron_affinity_eV": [3.51, 3.58], "ionisation_energy_hse06_eV": [5.5, 5.57], "electron_affinity_hse06_eV": [3.32, 3.39], "mean_tensile_surface_stress_averaged_over_directions_N_per_m": 0.1, "outer_atoms_move_out_from_slab_middle_A": [{"Se": -0.06}, {"Se": -0.13}]}, "ground_state": {"method": "r²SCAN+rVV10", "program": "dft", "energy_above_hull_meV_per_atom": 7, "magnetic_order": "none"}, "notes_on_the_results": {"notes": ["The values leave out spin–orbit coupling, which takes the crystal's gap from 1.77 to 1.63 eV, and can move both band edges.", "Another cut of this face gives 0.4 J/m², as the mean of its two sides."]}, "run_times": {"this_property": ["The learned potential PET-OMat, first guess at the structure, which DFT may not use (14 atoms): 13 s on 4 vCPUs (AMD EPYC).", "The learned potential PET-OMat, screening and relaxations of candidate slabs, 3 runs (at most 128 atoms): from 46 s (1 face) to 6.7 min (15 faces) on 16 vCPUs (AMD EPYC), summing to 8.9 min.", "r²SCAN+rVV10 single point, 18 runs: from 7 s (28 atoms, 4 k-points, cell with vacuum) to 81 s (42 atoms, 9 k-points, cell with vacuum) on 16 vCPUs, summing to 11 min.", "r²SCAN+rVV10 single point (14 atoms, 3×3×3 k-mesh): 35 s on 4 vCPUs (Intel Xeon).", "r²SCAN+rVV10 relaxation in a fixed cell, 8 runs (cell with vacuum): from 15 s (28 atoms, 6 k-points, 4 steps) to 2.0 min (42 atoms, 6 k-points, 6 steps) on 16 vCPUs, summing to 5.7 min.", "r²SCAN+rVV10 single point with band energies, 4 runs (42 atoms, 9 k-points, cell with vacuum): from 62 s (bands at 17 k-points) to 3.1 min (bands at 20 k-points) on 16 vCPUs, summing to 7.8 min.", "r²SCAN+rVV10 single point with band energies, 2 runs (14 atoms, bands at 1 k-point): 31 s (18 k-points) and 35 s (24 k-points) on 4 vCPUs (Intel Xeon).", "HSE06 single point with band energies (14 atoms, 24 k-points, bands at 2 k-points): 47 s on 32 vCPUs (Intel Xeon).", "HSE06 single point, 4 runs (28 atoms, 4 k-points, cell with vacuum): 58 to 76 s each on 16 vCPUs (Intel Xeon), summing to 4.5 min.", "Together these used 11 vCPU-hours.", "These runs were for 4 cuts of its faces together."]}}